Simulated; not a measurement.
{"formula": "Sr3Mg2Cu2Sb4", "space_group": "P-3m1", "property": "band gap under pressure", "method": {"name": "r²SCAN+rVV10, from cells of slightly less and more volume with the shape and atoms relaxed, at 0 K", "program": "dft", "known_error": "In our tests of r²SCAN on nine mostly stiff crystals without moments, the gap's dE/d ln V was on average 1.0 eV from the measured one and its dE/dP 7 meV per GPa, though a soft crystal's error per GPa can be many times that."}, "notes": ["The slopes leave out spin–orbit coupling, which can change them.", "The remaining notes are on the crystal's structure and ground state.", "With spin–orbit coupling a gap in r²SCAN+rVV10 is usually too narrow, so it needn't be nearer the real one than the gap without."], "caution": "The crystal's structure or ground state is in some doubt; see the notes after the results.", "values": {"gap_slope_with_pressure_meV_per_GPa": -23.2, "gap_slope_with_log_volume_eV": 1.12, "least_direct_gap_slope_with_log_volume_eV": -2.11, "hydrostatic_bulk_modulus_GPa": 48.4}, "structure": {"cell": {"a": 4.58, "c": 16.632}, "sites": [["Sr", "1a", 0, 0, 0], ["Sr", "2c", 0, 0, 0.2612], ["Mg", "2d", "1/3", "2/3", 0.4408], ["Cu", "2d", "1/3", "2/3", 0.8687], ["Sb", "2d", "1/3", "2/3", 0.1305], ["Sb", "2d", "1/3", "2/3", 0.6158]], "relaxed_in": "r²SCAN+rVV10", "starting_structure": "a calculated one from the Alexandria database"}, "ground_state": {"method": "r²SCAN+rVV10", "program": "dft", "energy_above_hull_meV_per_atom": 11, "band_gap_eV": 0.46, "band_gap_with_spin_orbit_eV": 0.33, "magnetic_order": "none"}, "notes_on_the_results": {"notes": ["With 2% less and more volume (steps of 0.02 in ln V), and the shape and atoms relaxed, the pressure changes by +1.01 and −0.93 GPa, which is a bulk modulus of 48.4 GPa. Each 1% of volume changes a by 0.27% and c by 0.46%.", "The r²SCAN+rVV10 gap changes by −23 meV when squeezed and by +22 meV when stretched, so dE/d ln V is 1.12 eV and dE/dP is −23.2 meV per GPa.", "The least direct gap changes by +42 meV when squeezed and by −42 meV when stretched, so its dE/d ln V is −2.11 eV and its dE/dP is 43.5 meV per GPa.", "The remaining notes are on the crystal's structure and ground state.", "In r²SCAN+rVV10, a gap as narrow as this crystal's is often half the real one, or less."]}, "run_times": {"this_property": ["r²SCAN+rVV10 relaxation in a fixed cell, 5 runs (11 atoms, 192 k-points): from 10 s to 18 s (both of those: 2 steps) on 16 vCPUs (AMD EPYC), summing to 64 s.", "r²SCAN+rVV10 single point with band energies, 3 runs (11 atoms, 98 k-points, bands at 26 k-points): 15 s each on 4 vCPUs (AMD EPYC), summing to 45 s.", "Together these used 20 vCPU-minutes."]}}